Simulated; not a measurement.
{"formula": "Al4TiO8", "space_group": "C2/m", "property": "point defect", "of": {"defect": "V on Ti's site"}, "method": {"name": "HSE06 supercell at one k-point, with the atoms held where r²SCAN left them after a search in PBEsol, and corrected for its size", "program": "VASP 6.6.1, with our DFT code for the band gap and the permittivities, and pydefect 0.10.1 for the correction", "known_error": "Twelve levels of V to Ni in five semiconductors, none an oxide or halide, lay 0.2 eV too near the valence band on average and up to 0.75."}, "notes": ["Charges from +1 to −1 were calculated, in a supercell of 104 atoms whose images lie 11.0 Å apart. There, at one mean-value k-point, away from Γ, VASP relaxed 16 defect structures with PBEsol, and then, with r²SCAN, the best at each charge that the defect held. A relaxation stops, often at its first step in the second functional, once it is predicted to gain under 4 meV more in the first or 8 meV in the second, and that gain is counted. One that runs out of steps may have up to 50 meV left. The size correction (after Kumagai and Oba) uses a static permittivity of 8 to 43 by axis.", "Only the nearest neighbours are listed, so longer bonds may be left out.", "In such a compound of Ti, HSE06's gap may be too wide as well as too narrow, and the levels' depths err with it.", "The remaining notes are on the crystal's structure and ground state.", "The gap in r²SCAN is typically 20 to 30% too narrow, by our tests."], "caution": "Some of these results are doubtful; see the notes after them.", "values": {"host_band_gap_eV": 4.17, "stable_charges": [1, 0, -1], "transition_levels": [{"charges": "+1/0", "above_valence_band_eV": 1.4, "below_conduction_band_eV": 2.77}, {"charges": "0/-1", "above_valence_band_eV": 2.93, "below_conduction_band_eV": 1.24}]}, "structure": {"cell": {"a": 11.724, "b": 2.935, "c": 9.248, "beta": 123.82}, "sites": [["Al", "4i", 0.238, 0, 0.6323], ["Al", "4i", 0.4631, 0, 0.2892], ["Ti", "2a", 0, 0, 0], ["O", "4i", 0.1047, 0, 0.6846], ["O", "4i", 0.1702, 0, 0.2259], ["O", "4i", 0.3564, 0, 0.5435], ["O", "4i", 0.439, 0, 0.0834]], "relaxed_in": "r²SCAN", "starting_structure": "a calculated one, made by putting other elements into a structure from the Materials Project or the Crystallography Open Database and relaxing it with the learned potential PET-OMat"}, "ground_state": {"method": "r²SCAN", "program": "our DFT code", "energy_above_hull_meV_per_atom": 21, "magnetic_order": "none"}, "notes_on_the_results": {"notes": ["VASP then ran HSE06 on three of the defect's structures and on the perfect cell, with the atoms held. Those are the states that were stable in r²SCAN or might become so, with any other spin that lay lowest in PBEsol but that neither of the two could hold, and the hybrid hasn't tested any other charge. The valence-band top is the perfect cell's highest level, moved by r²SCAN's step from its k-point to the true top, and the gap of 4.2 eV is HSE06's by our DFT code.", "As the Fermi level rises through the gap, the defect's charge goes from +1 to 0, then −1. (+1/0) lies 1.40 eV above the valence-band top and 2.77 eV below the conduction-band bottom. (0/−1) lies 2.93 eV above the valence-band top and 1.24 eV below the conduction-band bottom.", "Counting from the valence-band top, the study from r²SCAN's energies, in the same gap, has (+1/0) at 2.04 eV; (0/−1) at 3.31 eV.", "At a charge of +1, it has 6 O at 1.86 to 1.91 Å, where Ti had 6 O at 1.93 to 1.97 Å. At a charge of 0, with one unpaired electron and 90% of the atoms' spin on one V, it has 6 O at 1.88 to 1.98 Å, where Ti had 6 O at 1.93 to 1.97 Å. At a charge of −1, with two unpaired electrons and 94% of the atoms' spin on one V, it has 6 O at 1.96 to 2.04 Å, where Ti had 6 O at 1.93 to 1.97 Å.", "At a charge of −1 at least one starting structure didn't settle, or rearranged the whole cell, and is left out. Where V has a partly filled d or f shell, its levels are less sure, since its structures and spins come from semilocal functionals, and a hybrid too can misplace such a shell."]}, "run_times": {"this_property": ["Our DFT code, r²SCAN single point (13 atoms, 80 k-points): 6 s on 4 vCPUs (Intel Xeon 6975P-C).", "Our DFT code, HSE06 single point with band energies (13 atoms, 108 k-points, bands at 3 k-points): 63 s on 16 vCPUs (AMD EPYC).", "Our DFT code, r²SCAN single point with band energies (13 atoms, 144 k-points, bands at 4 k-points): 9 s on 4 vCPUs (AMD EPYC).", "Our DFT code, r²SCAN DFPT Γ-point phonons, permittivity and Born charges with their ground state (13 atoms, 108 k-points, further k-points of its own for the field's response): 40 s on 4 vCPUs (Intel Xeon 6975P-C).", "pydefect, finite-size charge corrections, 15 runs: 2 to 3 s each on 4 vCPUs (AMD EPYC), summing to 40 s.", "Its runs, timed or not, include those on the perfect crystal, and the semilocal search for the defect's structures."]}}